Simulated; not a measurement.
{"formula": "ZrTiCu2", "space_group": "Fm-3m", "property": "Bader charges", "method": {"name": "r²SCAN, with Bader's analysis of the density", "program": "our DFT code", "known_error": "In our tests on over 100 crystals, our DFT code's and VASP's mean charges of an element differed by 0.01 e in the median, and by about 0.3 e at most, in perchlorates, where our DFT code's match a calculation with all the electrons."}, "notes": ["A Bader charge is not an oxidation state: in a salt it's usually smaller, and in an alloy it also counts how the atoms share the space.", "Our own script averages the atoms' charges, and gives any maximum of the density on a bond between two like atoms of a non-metal or metalloid to those atoms.", "Electrons between the atoms, as in an electride, count as an atom's unless the density has a maximum there.", "The remaining notes are on the crystal's structure and ground state.", "r²SCAN can give a metal moments that are too large, or that the real one lacks, and can choose the wrong order."], "values": {"mean_charges_e": {"Zr": 1.35, "Ti": 1.13, "Cu": -1.24}, "mean_basin_volumes_Å3": {"Zr": 14.9, "Ti": 12.2, "Cu": 18.4}}, "structure": {"cell": {"a": 6.344}, "sites": [["Zr", "4a", 0, 0, 0], ["Ti", "4b", 0.5, 0.5, 0.5], ["Cu", "8c", 0.25, 0.25, 0.25]], "relaxed_in": "r²SCAN", "starting_structure": "a calculated one from the Alexandria database"}, "ground_state": {"method": "r²SCAN", "program": "our DFT code", "energy_above_hull_meV_per_atom": 57, "magnetic_order": "ferromagnetic"}, "run_times": {"this_property": ["Our DFT code, r²SCAN single point with Bader charges (4 atoms, 15×15×15 k-mesh, spin-polarised): 43 s on 4 vCPUs (Intel Xeon)."]}}